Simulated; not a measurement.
{"formula": "Lu2SnAt2", "space_group": "R-3m", "property": "effective masses", "method": {"name": "r²SCAN+rVV10 without spin–orbit coupling or phonons, as the bare bands' conductivity masses, averaged over each edge's carriers at 300 K", "program": "The DFT code and BoltzTraP2 26.3.1", "known_error": "In our tests on two lead chalcogenides, of whose gaps spin–orbit coupling takes much, masses without it were about four times the measured ones or more."}, "notes": ["A carrier's mass is the harmonic mean over directions.", "The distance to the next band is the least at one k-point, among the states within 0.1 eV of the edge.", "Spin–orbit coupling splits a degenerate valence top, and can make the holes' density-of-states mass lighter.", "Coordinates of k are in the reciprocal axes of the conventional cell.", "The remaining notes are on the crystal's structure and ground state.", "Nearly all the compounds of At from which the hull is built are copies of like elements' compounds, so a missing competing phase is likelier than usual.", "Spin–orbit coupling, left out unless a result names it, is strong in At. In our r²SCAN tests it raised four astatides' formation energies by 0.2 eV per At atom, lowered KAtF₄'s by as much, and narrowed the astatides' gaps by up to 0.9 eV.", "With spin–orbit coupling a gap in r²SCAN+rVV10 is usually too narrow, so it needn't be nearer the real one than the gap without."], "caution": "Some of these results are doubtful; see the notes after them.", "values": {"electron_mass_mₑ": 0.34, "electron_masses_by_direction_mₑ": {"in the ab plane": 0.23, "along c": 41}, "electron_density_of_states_mass_mₑ": 2.2, "effective_density_of_conduction_states_at_300_K_per_cm3": 8.3e+19, "conduction_bottom_at": "zone-boundary point k = (0.5, 0, 0.5)", "distance_to_the_next_conduction_band_eV": 1.8, "hole_mass_mₑ": 0.61, "hole_masses_by_direction_mₑ": {"in the ab plane": 0.42, "along c": 5.9}, "hole_density_of_states_mass_mₑ": 1.4, "effective_density_of_valence_states_at_300_K_per_cm3": 4e+19, "valence_top_at": "Γ", "distance_to_the_next_valence_band_eV": 0.0}, "structure": {"cell": {"a": 4.329, "c": 32.14}, "sites": [["Lu", "6c", 0, 0, 0.3832], ["Sn", "3a", 0, 0, 0], ["At", "6c", 0, 0, 0.2208]], "relaxed_in": "r²SCAN+rVV10", "starting_structure": "a guess, made by putting other elements into a structure that a learned potential had relaxed, and scaling its cell"}, "ground_state": {"method": "r²SCAN+rVV10", "program": "dft", "energy_above_hull_meV_per_atom": 16, "magnetic_order": "none"}, "notes_on_the_results": {"notes": ["Spin–orbit coupling, which is left out, takes much of HSE06's gap, so the real masses may be far from these, and even several times lighter.", "Two bands meet at the valence top, to within 5 meV.", "With spin–orbit coupling HSE06 leaves little or no gap, so the real crystal may be a semimetal without these band edges.", "The remaining notes are on the crystal's structure and ground state.", "In r²SCAN+rVV10, a gap as narrow as this crystal's is often half the real one, or less.", "Spin–orbit coupling takes the ground state's density of states at the Fermi level from 0.00 to 0.08 per eV per atom."]}, "run_times": {"this_property": ["r²SCAN+rVV10 single point with band energies (5 atoms, 147 k-points, bands at 48 k-points): 32 s on 4 vCPUs (Intel Xeon).", "r²SCAN+rVV10 single point with band energies, 5 runs (5 atoms, 147 k-points): from 16 s (bands at 253 k-points) to 22 s (bands at 256 k-points) on 16 vCPUs (Intel Xeon), summing to 95 s.", "BoltzTraP2, band interpolation and Boltzmann transport (5 atoms, 3 bands, 717 irreducible k-points): 30 s on 4 vCPUs (AMD EPYC).", "Together these used 29 vCPU-minutes."]}}